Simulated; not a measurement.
{"formula": "Ag2CdSiTe2Se2", "space_group": "C2", "property": "point defect", "of": {"defect": "P on Si's site"}, "method": {"name": "HSE06 supercell at one k-point, with the atoms held where r²SCAN+rVV10 left them after a search in PBEsol, and corrected for its size", "program": "VASP 6.6.1, with our DFT code for the band gap and the permittivities, and pydefect 0.10.1 for the correction"}, "notes": ["Charges from +1 to −1 were calculated, in a supercell of 48 atoms whose images lie 11.4 Å apart. There, at one mean-value k-point, away from Γ, VASP relaxed twelve defect structures with PBEsol, and then, with r²SCAN+rVV10, the best at each charge that the defect held. A relaxation stops, often at its first step in the second functional, once it is predicted to gain under 4 meV more in the first or 8 meV in the second, and that gain is counted. One that runs out of steps may have up to 50 meV left. The size correction (after Kumagai and Oba) uses a static permittivity of 10.2 to 11.5 by axis.", "Only the nearest neighbours are listed, so longer bonds may be left out.", "The remaining notes are on the crystal's structure and ground state.", "r²SCAN+rVV10 puts Cu's and Ag's filled d levels too high, so such a compound's gap is typically 0.6 to 1.1 eV too narrow, and can close.", "With spin–orbit coupling a gap in r²SCAN+rVV10 is usually too narrow, so it needn't be nearer the real one than the gap without."], "values": {"host_band_gap_eV": 1.33, "stable_charges": [1, -1], "further_charges_may_be_stable": true, "transition_levels": [{"charges": "+1/-1", "above_valence_band_eV": 0.99, "below_conduction_band_eV": 0.34}]}, "structure": {"cell": {"a": 13.541, "b": 6.044, "c": 6.004, "beta": 114.75}, "sites": [["Ag", "4c", 0.2487, 0, 0.2842], ["Cd", "2a", 0, 0.533, 0], ["Si", "2b", 0, 0.051, 0.5], ["Te", "4c", 0.1277, 0.8039, 0.8387], ["Se", "4c", 0.1102, 0.253, 0.3738]], "relaxed_in": "r²SCAN+rVV10", "starting_structure": "a calculated one from the Open Quantum Materials Database"}, "ground_state": {"method": "r²SCAN+rVV10", "program": "our DFT code", "energy_above_hull_meV_per_atom": 60, "magnetic_order": "none"}, "notes_on_the_results": {"notes": ["VASP then ran HSE06 on three of the defect's structures and on the perfect cell, with the atoms held. Those are the states that were stable in r²SCAN or might become so, and the hybrid hasn't tested any other charge. The valence-band top is the perfect cell's highest level, moved by r²SCAN's step from its k-point to the true top, and the gap of 1.3 eV is HSE06's by our DFT code. These values leave out spin–orbit coupling, which narrows the ground state's gap by 0.11 eV.", "As the Fermi level rises through the gap, the defect's charge goes from +1 to −1. (+1/−1) lies 0.99 eV above the valence-band top and 0.34 eV below the conduction-band bottom. It takes more than one electron at once, but there the charge 0 lies 0.02 eV higher, so near that a negative U isn't shown.", "Counting from the valence-band top, the study from r²SCAN+rVV10's energies, in the same gap, has (+1/−1) at 0.88 eV.", "At a charge of +1, it has 2 Se at 2.26 Å and 2 Te at 2.52 Å, where Si had 2 Se at 2.29 Å and 2 Te at 2.53 Å. At a charge of −1, it has 2 Se at 2.32 Å and 1 Te at 2.56 Å, where Si had 2 Se at 2.29 Å and 2 Te at 2.53 Å (of which 1 Te is now 3.88 Å away), and lies 1.6 Å off the site."], "on_the_method": {"known_error": "Twenty donors' levels were 0.13 eV from measured ones on average, but the eight deeper than 0.1 eV were 0.3 off and the worst 1.2."}}, "run_times": {"this_property": ["Our DFT code, r²SCAN single point, 2 runs (8 atoms): 10 s (48 k-points) and 22 s (200 k-points) on 4 vCPUs.", "Our DFT code, r²SCAN single point with band energies, 3 runs (8 atoms, 96 k-points): from 16 s (bands at 17 k-points) to 44 s (bands at 180 k-points) on 4 vCPUs, summing to 96 s.", "Our DFT code, HSE06 single point with band energies (8 atoms, 75 k-points, bands at 2 k-points): 2.4 min on 16 vCPUs (AMD EPYC).", "Our DFT code, HSE06 single point (8 atoms, 75 k-points): 1.8 min on 16 vCPUs (AMD EPYC).", "Our DFT code, r²SCAN single point with band energies (8 atoms, 100 k-points, bands at 4 k-points): 16 s on 4 vCPUs (AMD EPYC).", "Our DFT code, r²SCAN DFPT Γ-point phonons, permittivity and Born charges with their ground state (8 atoms, 96 k-points, 648-point k-mesh for the density and further k-points of its own for the field's response): 3.2 min on 16 vCPUs (AMD EPYC).", "pydefect, finite-size charge corrections, 16 runs: 2 to 3 s each on 4 vCPUs, summing to 36 s.", "Its runs, timed or not, include those on the perfect crystal, and the semilocal search for the defect's structures."]}}